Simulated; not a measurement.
{"material": "amorphous Al₆₃Si₃₇ oxide", "family": "silicate glasses and oxynitrides", "design": {"base": "Al", "second": "Si", "second_percent": 37, "third": null, "third_percent": 0, "fourth": null, "fourth_percent": 0, "nitrogen": 0}, "nominal_atomic_percent": {"Al": 23.46, "O": 62.76, "Si": 13.78}, "method": "One cell of this glass, which learned potentials quenched from the melt and DFT then relaxed. One cell's values scatter about the glass's. Springs kept the hot anions from pairing. So fast a quench leaves more disorder than a real glass has, and the composition may really crystallise or unmix. VASP then calculated the cells in r²SCAN+rVV10 at one k-point, without spin. A cell counts as relaxed if no force is over 0.15 eV/Å. A learned potential proposes how the ions follow a strain or a field, and directions in which it slides are pinned. That can leave one cell's modulus a fifth too high. The moduli are Voigt's averages, an upper bound. Neighbours are counted within 1.32 times the cation's usual distance to its three nearest anions, and their means are over the cations. The mean bond length averages each kind of bond's median. The formation energy is from the elements' crystals and molecules, whose runs had their own cutoff and k-meshes, with no correction. The electrons' responses are plain r²SCAN's. The spectrum is of independent electrons on a finer mesh, with the empty bands raised by HSE06's shift. Tauc's line is fitted where α is 30,000 to 200,000 per cm, and no gap is given where it ends well below the cells' lowest transitions. The index is at 633 nm, from ε∞ in a finite field, with that spectrum's dispersion.", "check_against_measurements": {"summary": "Against measurements on dense films and bulk glasses of oxides and oxynitrides, this method's mean error, and its root-mean-square error in a change, were: density 1% low and 5% (45 cases); Young's modulus 18% low and 21% (29 cases); index 1% high and 3% (34 cases); dielectric constant κ 3% low and 37% (76 cases); Tauc gap 13% low and 23% (31 cases, and 1 with no value). Over amorphous materials of all sorts, they were 1% high and 2% for 50 bond lengths, and 1% high and 13% for 53 coordination numbers. No formation energy or thermal conductivity was compared.", "properties": {"density": {"bar": "met", "least_change_taken_as_resolved": "12%"}, "Young's modulus": {"bar": "missed, with an error in a change of 21% (23% among films), against a bar of 11% and 64% for predicting no change", "least_change_taken_as_resolved": "26%"}, "refractive index": {"bar": "missed, with an error in a change of 4.1% among films, against a bar of 3.5% and 19% for predicting no change", "least_change_taken_as_resolved": "7%"}, "dielectric constant κ": {"bar": "missed, with an error in a change of 37% (45% among films), against a bar of 15% and 90% for predicting no change", "least_change_taken_as_resolved": "57%"}, "Tauc gap": {"bar": "missed, with an error in a change of 23%, against a bar of 9% and 39% for predicting no change", "least_change_taken_as_resolved": "26%"}, "mean bond length": {"bar": "missed, with an error in a change of 2.7% among films, against a bar of 2% and 22% for predicting no change", "least_change_taken_as_resolved": "4%"}, "mean coordination number": {"bar": "missed, with an error in a change of 13% (15% among films), against a bar of 10% and 69% for predicting no change", "least_change_taken_as_resolved": "17%"}}}, "atoms_in_the_cell": {"Al": 24, "O": 64, "Si": 14}, "density_g_per_cm3": 2.967, "youngs_modulus_gpa": 117.83, "mean_coordination": 4.395, "mean_bond_length_angstrom": 1.758, "formation_energy_ev_per_atom": -3.093, "static_dielectric_constant": 6.797, "refractive_index": 1.63, "tauc_gap_ev": 5.944, "bulk_modulus_gpa": 105.697, "shear_modulus_gpa": 44.829, "electronic_dielectric_constant": 2.622, "hse06_gap_between_levels_at_gamma_ev": 5.528, "failures": [], "structure_from_the_learned_potential": {"cubic_cell_side_angstrom": 10.506, "positions_angstrom": {"Al": [[6.495, 2.206, 2.897], [7.221, 0.346, 7.803], [9.374, 7.538, 1.895], [3.558, 10.041, 6.672], [0.024, 5.447, 3.407], [9.609, 2.282, 3.944], [3.716, 9.008, 2.065], [2.909, 5.055, 8.576], [6.416, 8.364, 3.238], [6.214, 8.519, 0.105], [4.642, 7.733, 7.928], [7.176, 0.978, 0.356], [5.92, 3.561, 5.096], [10.122, 5.435, 8.265], [1.386, 7.278, 10.398], [1.781, 1.919, 6.1], [2.594, 0.827, 0.794], [5.701, 5.247, 7.378], [6.163, 5.164, 2.094], [0.314, 7.669, 4.997], [10.089, 9.945, 0.083], [4.574, 0.177, 9.523], [8.429, 10.345, 2.765], [1.37, 0.722, 8.872]], "O": [[3.373, 1.476, 6.832], [7.603, 7.629, 10.057], [10.072, 1.924, 5.584], [2.769, 5.888, 10.103], [2.78, 7.71, 1.106], [4.48, 10.219, 5.195], [3.484, 3.454, 8.632], [3.928, 10.162, 0.674], [0.178, 3.444, 0.87], [6.123, 3.895, 3.29], [5.917, 5.417, 5.549], [2.64, 2.462, 1.463], [0.525, 5.832, 5.193], [6.815, 6.408, 3.191], [10.113, 7.197, 3.456], [0.367, 5.807, 9.953], [10.497, 8.377, 6.519], [4.692, 5.745, 1.426], [10.386, 9.926, 8.811], [0.908, 0.586, 0.169], [6.873, 0.438, 6.147], [10.488, 8.269, 0.689], [0.742, 2.019, 7.742], [8.226, 1.67, 3.123], [9.568, 5.711, 1.669], [9.543, 4.079, 4.104], [5.625, 1.883, 4.417], [10.138, 10.241, 3.425], [5.446, 1.444, 8.424], [6.618, 4.494, 8.633], [8.095, 8.587, 2.404], [7.613, 3.349, 5.584], [5.521, 8.504, 1.699], [0.635, 1.995, 3.015], [2.987, 1.046, 9.477], [8.663, 0.111, 0.916], [1.842, 8.274, 4.509], [1.406, 4.589, 2.774], [9.603, 4.037, 6.996], [4.149, 5.984, 7.8], [6.006, 1.485, 1.475], [1.86, 10.077, 7.436], [4.188, 8.045, 3.615], [7.134, 4.585, 0.796], [6.682, 10.179, 3.604], [3.674, 8.162, 6.379], [9.016, 6.717, 8.023], [8.601, 1.481, 7.86], [5.089, 3.506, 6.68], [4.819, 7.565, 9.871], [1.772, 0.639, 4.919], [6.33, 10.193, 9.957], [6.361, 7.057, 7.697], [7.821, 9.211, 7.991], [2.253, 10.294, 2.435], [1.491, 7.891, 8.779], [9.041, 4.436, 9.607], [1.975, 3.575, 5.604], [1.435, 5.3, 7.525], [4.471, 9.515, 8.167], [7.596, 2.362, 9.983], [8.387, 5.96, 5.414], [3.054, 5.997, 5.206], [6.691, 8.024, 4.999]], "Si": [[9.995, 4.805, 0.388], [8.777, 4.408, 5.554], [1.351, 3.178, 2.01], [9.722, 2.261, 7.124], [6.933, 6.48, 4.849], [5.902, 0.331, 4.926], [7.42, 3.926, 9.87], [4.361, 2.459, 7.722], [0.734, 8.923, 7.806], [3.261, 7.625, 4.887], [1.844, 5.132, 5.862], [7.763, 7.668, 8.404], [1.145, 0.338, 3.492], [3.923, 6.678, 0.435]]}}, "structure_relaxed_by_dft": {"cubic_cell_side_angstrom": 10.493, "positions_angstrom": {"Al": [[6.485, 2.193, 2.896], [7.192, 0.336, 7.821], [9.358, 7.522, 1.892], [3.54, 10.032, 6.658], [0.016, 5.439, 3.402], [9.603, 2.272, 3.941], [3.717, 9.012, 2.06], [2.901, 5.058, 8.567], [6.394, 8.351, 3.23], [6.213, 8.512, 0.094], [4.642, 7.728, 7.91], [7.172, 0.973, 0.36], [5.906, 3.556, 5.088], [10.12, 5.421, 8.257], [1.382, 7.271, 10.385], [1.767, 1.914, 6.102], [2.598, 0.834, 0.792], [5.692, 5.238, 7.363], [6.16, 5.156, 2.089], [0.311, 7.671, 4.979], [10.076, 9.93, 0.096], [4.569, 0.185, 9.507], [8.416, 10.322, 2.773], [1.361, 0.716, 8.871]], "O": [[3.364, 1.474, 6.829], [7.598, 7.614, 10.042], [10.061, 1.916, 5.583], [2.764, 5.891, 10.092], [2.782, 7.721, 1.099], [4.441, 10.208, 5.167], [3.476, 3.458, 8.631], [3.934, 10.158, 0.666], [0.197, 3.43, 0.862], [6.122, 3.884, 3.28], [5.905, 5.409, 5.54], [2.66, 2.462, 1.472], [0.522, 5.831, 5.185], [6.801, 6.404, 3.185], [10.102, 7.19, 3.445], [0.369, 5.8, 9.945], [10.47, 8.383, 6.496], [4.695, 5.744, 1.418], [10.371, 9.916, 8.812], [0.911, 0.581, 0.183], [6.815, 0.424, 6.171], [10.477, 8.257, 0.692], [0.736, 2.015, 7.742], [8.216, 1.665, 3.122], [9.551, 5.692, 1.674], [9.529, 4.068, 4.099], [5.62, 1.878, 4.417], [10.126, 10.228, 3.429], [5.441, 1.456, 8.427], [6.618, 4.482, 8.61], [8.079, 8.571, 2.403], [7.596, 3.347, 5.584], [5.518, 8.499, 1.684], [0.643, 1.991, 3.015], [2.981, 1.051, 9.464], [8.649, 0.102, 0.921], [1.843, 8.269, 4.496], [1.408, 4.591, 2.776], [9.593, 4.029, 6.989], [4.144, 5.979, 7.792], [5.993, 1.459, 1.479], [1.854, 10.068, 7.429], [4.2, 8.04, 3.603], [7.141, 4.595, 0.789], [6.676, 10.163, 3.61], [3.671, 8.151, 6.37], [9.019, 6.706, 8.007], [8.572, 1.475, 7.853], [5.073, 3.506, 6.671], [4.815, 7.568, 9.845], [1.771, 0.635, 4.924], [6.337, 10.186, 9.921], [6.359, 7.042, 7.68], [7.825, 9.195, 7.976], [2.265, 10.285, 2.434], [1.484, 7.879, 8.761], [9.042, 4.418, 9.584], [1.965, 3.566, 5.595], [1.432, 5.292, 7.514], [4.469, 9.514, 8.146], [7.602, 2.36, 9.987], [8.379, 5.958, 5.402], [3.055, 5.987, 5.191], [6.669, 8.021, 4.995]], "Si": [[9.986, 4.79, 0.388], [8.764, 4.403, 5.551], [1.366, 3.175, 2.015], [9.699, 2.255, 7.124], [6.922, 6.477, 4.845], [5.876, 0.322, 4.924], [7.42, 3.922, 9.853], [4.35, 2.459, 7.718], [0.721, 8.915, 7.791], [3.265, 7.617, 4.873], [1.842, 5.125, 5.849], [7.764, 7.651, 8.385], [1.152, 0.333, 3.494], [3.923, 6.682, 0.431]]}}, "run_times": ["melt and quench on the learned potential PET-MAD-S 1.6 (with VASP's single points, to correct its pressure), 6 runs (102 atoms): 2,758 to 7,194 s each on 4 vCPUs (AMD EPYC, Intel Xeon).", "r²SCAN+rVV10 relaxation in VASP, 6 runs (102 atoms): 183 to 449 s each on 16 vCPUs (AMD EPYC, Intel Xeon).", "r²SCAN response to a field in VASP, 4 runs (102 atoms): 922 to 1,826 s each on 16 vCPUs (AMD EPYC).", "r²SCAN+rVV10 force constants in VASP, 4 runs (102 atoms): 426 to 486 s each on 16 vCPUs (AMD EPYC, Intel Xeon).", "r²SCAN+rVV10 elastic constants in VASP, 6 runs (102 atoms): 752 to 1,011 s each on 16 vCPUs (AMD EPYC).", "HSE06 levels in VASP, 4 runs (102 atoms): 116 to 125 s each on 16 vCPUs (AMD EPYC).", "r²SCAN optical spectrum in VASP, 4 runs (102 atoms): 314 to 510 s each on 16 vCPUs (AMD EPYC, Intel Xeon)."]}